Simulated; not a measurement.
{"formula": "La2RhAu", "space_group": "R-3m", "property": "Bader charges", "method": {"name": "r²SCAN, with Bader's analysis of the density", "program": "our DFT code", "known_error": "In our tests on over 100 crystals, our DFT code's and VASP's mean charges of an element differed by 0.01 e in the median, and by about 0.3 e at most, in perchlorates, where our DFT code's match a calculation with all the electrons."}, "notes": ["A Bader charge is not an oxidation state: in a salt it's usually smaller, and in an alloy it also counts how the atoms share the space.", "Our own script averages the atoms' charges, and gives any maximum of the density on a bond between two like atoms of a non-metal or metalloid to those atoms.", "Electrons between the atoms, as in an electride, count as an atom's unless the density has a maximum there.", "The values leave out spin–orbit coupling."], "values": {"mean_charges_e": {"La": 1.43, "Rh": -1.63, "Au": -1.22}, "mean_basin_volumes_Å3": {"La": 23.1, "Rh": 30.0, "Au": 34.5}}, "structure": {"cell": {"a": 4.204, "c": 21.697}, "sites": [["La", "6c", 0, 0, 0.2599], ["Rh", "3a", 0, 0, 0], ["Au", "3b", 0, 0, 0.5]], "relaxed_in": "r²SCAN", "starting_structure": "a calculated one from the Alexandria database"}, "ground_state": {"method": "r²SCAN", "program": "our DFT code", "energy_above_hull_meV_per_atom": 40, "magnetic_order": "none"}, "notes_on_the_results": {"notes": ["The remaining notes are on the crystal's structure and ground state.", "Another structure of this formula, one from Alexandria in space group P2_1/m, lies 36 meV per atom below the crystal."]}, "run_times": {"this_property": ["Our DFT code, r²SCAN single point with Bader charges (4 atoms, 2,048 k-points): 37 s on 4 vCPUs (Intel Xeon)."]}}